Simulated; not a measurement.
{"formula": "Ti5Rh6In", "space_group": "P2/m", "property": "relaxed structure and formation energy", "method": {"name": "r²SCAN", "program": "dft", "known_error": "On alloys and other crystals with few anions or none in our tests, it missed measured formation enthalpies by 0.05 eV per atom and volumes by 1.5% on average. Its competing phases and elements may have used any of our builds. Put on one zero, their energies agreed within 0.13 meV per atom in nine of ten, but about one magnetic run in fifty ended in another state."}, "notes": ["A learned potential took the relaxation's first steps, and DFT finished it. No distortion of lower symmetry was looked for, except any that an order of spins or orbitals brings, so the crystal may be unstable against one.", "The hull is built from a list of measured and predicted phases of these elements, in the same method. Most of those were relaxed by a learned potential and then loosely by DFT, which in a few left the potential's cell as it was.", "In our tests the cohesive energies of 22 transition metals missed by 0.4 eV per atom on average, and a compound carries its elements' errors in proportion.", "The states at the Fermi level are averaged over about 0.1 eV.", "A label such as Ti1 counts that element's sites, in the structure's order.", "The formation energy is relative to ω-Ti (lower in r²SCAN than its usual form), fcc Rh and tetragonal In.", "Our list of phases has no other structure of this formula, so none was compared.", "r²SCAN can give a metal moments that are too large, or that the real one lacks, and can choose the wrong order."], "structure": {"cell": {"a": 4.517, "b": 5.956, "c": 6.824, "beta": 100.81}, "sites": [["Ti", "1a", 0, 0, 0], ["Ti", "2m", 0.3121, 0, 0.6739], ["Ti", "2n", 0.3181, 0.5, 0.6727], ["Rh", "2j", 0.5, 0.2415, 0], ["Rh", "4o", 0.2002, 0.249, 0.3533], ["In", "1b", 0, 0.5, 0]], "relaxed_in": "r²SCAN", "before_relaxation": {"source": "a calculated one from the Alexandria database", "space_group": "P2/m", "cell": {"a": 4.548, "b": 5.967, "c": 6.898, "beta": 101.14}, "sites": [["Ti", "1a", 0, 0, 0], ["Ti", "2m", 0.3178, 0, 0.6702], ["Ti", "2n", 0.3212, 0.5, 0.6721], ["Rh", "2j", 0.5, 0.2397, 0], ["Rh", "4o", 0.1925, 0.2482, 0.3499], ["In", "1b", 0, 0.5, 0]]}}, "values": {"formation_energy_eV_per_atom": -0.787, "energy_above_hull_meV_per_atom": 14, "cohesive_energy_eV_per_atom": 5.66, "band_gap_eV": 0.0, "states_at_fermi_level_per_eV_per_atom": 0.48, "unenhanced_sommerfeld_coefficient_mJ_per_K2_per_mol_of_atoms": 1.13, "density_g_per_cm3": 8.95, "volume_Å3_per_atom": 15.03, "magnetic_order": "antiferromagnetic", "kind_of_order_is_decided_in_this_method": true, "net_moment_μB_per_formula_unit": 0.0, "dimensions_of_bonding": 3, "is_polar": false, "nearest_neighbours_Å": {"Ti–Rh": 2.61, "Rh–In": 2.73}, "neighbours": {"Ti1": "8 Rh (4 at 2.68 and 4 at 2.83 Å), 4 Ti (2 at 2.85 and 2 at 3.47 Å) and 2 In at 2.98 Å", "Ti2": "8 Rh at 2.61 to 2.73 Å and 6 Ti at 2.85 to 3.47 Å", "Ti3": "8 Rh at 2.61 to 2.76 Å, 1 In at 2.87 Å and 4 Ti (2 at 2.98, 1 at 3.12 and 1 at 3.36 Å)", "Rh1": "6 Ti (2 at 2.65, 2 at 2.68 and 2 at 2.71 Å), 2 In at 2.73 Å and 4 Rh (1 at 2.88, 2 at 2.98 and 1 at 3.08 Å) [cuboctahedron]", "Rh2": "7 Ti at 2.61 to 2.83 Å, 1 In at 2.84 Å and 5 Rh at 2.94 to 3.05 Å", "In": "8 Rh (4 at 2.73 and 4 at 2.84 Å) and 4 Ti (2 at 2.87 and 2 at 2.98 Å) [cuboctahedron]"}, "lowest_mixture_of_other_formulas": [{"formula": "Ti9Rh11", "space_group": "I4/m", "share_of_atoms": 0.417, "formation_energy_eV_per_atom": -0.842, "structure_is_from": "our own calculations"}, {"formula": "TiRh", "space_group": "Cmcm", "share_of_atoms": 0.292, "formation_energy_eV_per_atom": -0.814, "structure_is_by_analogy": true}, {"formula": "Ti2Rh3In2", "space_group": "R-3m", "share_of_atoms": 0.292, "formation_energy_eV_per_atom": -0.731, "structure_is_from": "Alexandria"}], "energy_above_that_mixture_meV_per_atom": 14}, "notes_on_the_results": {"notes": ["The relaxed crystal is itself among the listed phases, one from Alexandria."]}, "run_times": {"relaxation_and_ground_state": ["The learned potential PET-MAD, first guess at the structure, which DFT may not use (12 atoms): 13 s on 4 vCPUs (AMD EPYC).", "r²SCAN single point, 2 runs (12 atoms): 17 s (180 k-points, light settings) and 18 s (54 k-points, spin-polarised) on 4 vCPUs (AMD EPYC).", "r²SCAN single point, 16 runs (spin-polarised): from 11 s (12 atoms, 180 k-points, light settings) to 87 s (24 atoms, 270 k-points) on 16 vCPUs, summing to 6.8 min.", "r²SCAN relaxation (12 atoms, 192 k-points, spin-polarised, 8 steps): 59 s on 16 vCPUs (Intel Xeon).", "r²SCAN single point with band energies (24 atoms, 270 k-points, bands at 176 k-points, spin-polarised): 2.0 min on 16 vCPUs (AMD EPYC).", "Together these used 2.6 vCPU-hours."]}}